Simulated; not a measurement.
{"formula": "CdAlBiTe", "space_group": "R3m", "property": "surface energy and band edges", "of": {"face": "(0 1 -1 8)", "terminations": ["Te, with CdAlBi at 0.14 Å beneath it as cut", "CdAlBi, with Te at 0.14 Å beneath it as cut"]}, "method": {"name": "r²SCAN+rVV10 on a slab", "program": "dft"}, "notes": ["The cut breaks 1.7 Al–Bi (2.75 Å), 1.7 Al–Te (2.65 Å), 1.7 Cd–Bi (2.85 Å) and 1.7 Cd–Te (2.83 Å) bonds per nm², for the two new faces together.", "The slab's two sides differ, so its energy and stress are their means, and any pair of numbers is in the order of the terminations.", "The slab is bare and stoichiometric. A learned potential (PET-OMat) chose its cut.", "The values leave out spin–orbit coupling.", "The remaining notes are on the crystal's structure and ground state.", "Without spin–orbit coupling, the gap in r²SCAN+rVV10 of a compound of Pb, Bi or Po can be far wider than the real one, as it is in PbTe and Bi₂Te₃.", "With spin–orbit coupling a gap in r²SCAN+rVV10 is usually too narrow, so it needn't be nearer the real one than the gap without."], "caution": "Some of these results are doubtful; see the notes after them.", "values": {"mean_surface_energy_J_per_m2": null, "ionisation_energy_eV": null, "electron_affinity_eV": null}, "structure": {"cell": {"a": 4.523, "c": 22.387}, "sites": [["Cd", "3a", 0, 0, 0], ["Al", "3a", 0, 0, 0.4989], ["Bi", "3a", 0, 0, 0.1271], ["Te", "3a", 0, 0, 0.6175]], "relaxed_in": "r²SCAN+rVV10", "starting_structure": "a calculated one, made by putting other elements into a structure from the Materials Project or the Crystallography Open Database and relaxing it with the learned potential PET-OMat", "slab": {"atoms": 40, "thickness_A": 22.8, "surface_cell": {"a": 4.52, "b": 12.84, "gamma": 90.0}}}, "ground_state": {"method": "r²SCAN+rVV10", "program": "dft", "energy_above_hull_meV_per_atom": 12, "magnetic_order": "none"}, "notes_on_the_results": {"notes": ["As cut, the slab has an electric field inside, from a polar cut or from charge that passes between its sides, and it wasn't relaxed. Another termination of this face needn't have one. Such a field tilts a slab's levels, and makes its energy depend on its thickness. So its figures are unreliable, and none is given as a value."], "on_the_method": {"known_error": "None applies, since it gives no value."}}, "run_times": {"this_property": ["The learned potential PET-OMat, first guess at the structure, which DFT may not use (4 atoms): 10 s on 4 vCPUs (AMD EPYC).", "The learned potential PET-OMat, screening and relaxations of candidate slabs, 4 runs (at most 128 atoms): from 46 s (1 face) to 2.6 min (12 faces) on 16 vCPUs (AMD EPYC), summing to 5.2 min.", "r²SCAN+rVV10 relaxation in a fixed cell, 5 runs (cell with vacuum): from 26 s (16 atoms, 15 k-points, 5 steps) to 67 s (40 atoms, 9 k-points, 5 steps) on 16 vCPUs (AMD EPYC), summing to 4.2 min.", "r²SCAN+rVV10 single point, 16 runs: from 15 s (16 atoms, 15 k-points, cell with vacuum) to 3.2 min (48 atoms, 42 k-points, cell with vacuum) on 16 vCPUs, summing to 20 min.", "r²SCAN+rVV10 single point, 7 runs: from 15 s (4 atoms, 252 k-points) to 86 s (4 atoms, 1,584 k-points) on 4 vCPUs (AMD EPYC), summing to 4.3 min.", "r²SCAN+rVV10 single point with band energies, 2 runs (cell with vacuum): 78 s (40 atoms, 16 k-points, bands at 20 k-points) and 2.5 min (24 atoms, 84 k-points, bands at 29 k-points) on 16 vCPUs (AMD EPYC).", "r²SCAN+rVV10 single point with band energies, 2 runs (4 atoms, bands at 1 k-point): 8 s (108 k-points) and 9 s (196 k-points) on 4 vCPUs (AMD EPYC).", "HSE06 single point (4 atoms, 108 k-points): 13 s on 16 vCPUs (AMD EPYC).", "HSE06 single point, 2 runs (cell with vacuum): 10 min (16 atoms, 15 k-points) and 17 min (28 atoms, 9 k-points) on 16 vCPUs (AMD EPYC).", "Together these used 16 vCPU-hours.", "These runs were for 6 cuts of its faces together."]}}